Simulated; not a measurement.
{"film": "hydrogenated amorphous silicon carbonitride (SiCN:H) with 21% H", "guest": "La", "method": "Plane-wave PAW DFT in our DFT code, at Γ, in fixed periodic cells with one added atom of the guest. Many starts were proposed by a learned potential, and r²SCAN found every structure here, with a cutoff of 330 eV, coarse grids and a held total spin. Energies are single points at those structures, with a free spin and the program's search for lower electronic states, in r²SCAN, r²SCAN+rVV10 and PBEsol at 570 eV, and in HSE06 and DD-PBE0 at 510 eV. (The cutoffs are smooth, and the program's warnings quote their upper ends, 10% higher.) Another method may prefer another site, spin or path than r²SCAN's. DD-PBE0 is PBE0 with 1/ε∞ of exact exchange, here 0.23. A full shell with a wide gap was tested for a magnetic state only in r²SCAN. There is no spin–orbit coupling, and no thermal or zero-point term. A cell's highest filled and lowest empty Kohn–Sham levels are given where they lie at the guest, shifted for its images, which can put them outside the gap.", "cells": "The film is modelled by 5 periodic cells, with no surface, which were chosen from 12 for a low energy and a wide gap. Each was built from chosen groups, with no dangling bond, by Wooten, Winer and Weaire's bond switching on our own rough springs, at a chosen 2.35 g/cm³, so its chemistry is assumed, and a deposited film has more defects. The learned potential PET-MAD-S 1.6 then relaxed each, with or without a brief anneal, and kept whichever of 60 or more local disturbances lowered it, and r²SCAN+rVV10 relaxed it to zero stress. This record uses 2 of them. Once relaxed, the first has one twofold N.", "check_against_measurements": "We found no measured energy of solution or charge level to check these against. Ten ions' bonds in silica, two silicate glasses and As₂Se₃ were a mean of 3.7% from those in X-ray absorption, and mostly too long, which missed our mark of 3%. The measured ions have compensating charges nearby, which these lack, and six are in a glass of another composition.", "known_errors": "Cells scatter by a median 0.14 eV, and in 10 trials another seed's first search moved the stablest energy by a mean of 0.15 eV (each about 6% of a typical one), and at worst by 0.65 eV. In cells four times as large, 9 energies at charge +1 moved by a mean of 0.02 eV (about 1%), 16 at +2 by 0.10 eV (2%), and 10 at higher charges by 0.25 eV (5%), and at worst by 0.53 eV. About a tenth of charged sites have a potential that is centred away from the guest, and can be further off. VASP's r²SCAN, at the same structures, differed from 21 energies of solution by a mean of 0.04 eV (1.5%). A search twice as hard found a site over 0.1 eV lower for 16 of 81 charges, and ended that much higher for 3. Real films have rarer and deeper sites, and other defects, than a few small cells do, and their density may differ.", "film_alone": {"atoms_in_a_cell": {"Si": 46, "N": 32, "C": 26, "H": 28}, "density_g_per_cm3": 2.51, "r²SCAN_permittivity_at_Γ_as_a_median_of_three_cells": {"static": 7.48, "optical": 4.29}, "gap_at_Γ_eV": {"r²SCAN": 3.16, "r²SCAN+rVV10": 3.14, "PBEsol": 2.68, "HSE06": 3.91, "DD-PBE0": 4.5}, "flaws_summed_over_these_cells": {"N with 2 bonds": 1, "C with 5 bonds": 1, "Si with 5 bonds": 1, "N with 4 bonds": 1}}, "definitions": "An energy of solution is that of moving one atom from its own crystal (fcc La, relaxed in each semilocal method on a dense mesh), or from the vacuum, to the lowest site found in a cell. Any electrons go to or from the middle of that method's gap. A real contact sets another Fermi level, and each eV higher adds the charge × 1 eV, so a negative energy needn't mean that the metal dissolves. A charge is the whole cell's, and needn't be the guest's oxidation state. Its images are corrected by Kumagai and Oba's scheme. Charges from 0 to +3 were tried. A learned potential relaxed over 100 starts in a cell, in its voids and its bonds, and at each charge r²SCAN relaxed the lowest few and some others. In cell 2 r²SCAN also started from low sites found there for Y. The guest replaces no atom, so a slow reaction with the film could end lower. A charge has values only if r²SCAN leaves no loose electron, hole or spin in the film in at least half of the cells, though the film's own bonds may take up or give a pair of electrons. A level under 0 or over the gap lies in a band. Two of the film's atoms count as bonded up to 0.33 Å over their covalent radii's sum, unless both are Si, Ge, B or P and they share two or more N, O or C neighbours. A bond is listed as broken or made only if their distance also changes by over 0.5 Å, and a metal's contacts with metals, Si or Ge aren't listed.", "stablest_charge_at_mid-gap": {"r²SCAN": "+1", "r²SCAN+rVV10": "+1", "PBEsol": "+1", "HSE06": "+1", "DD-PBE0": "+1"}, "its_mean_energy_of_solution_eV": {"from_its_crystal": {"r²SCAN": -3.96, "r²SCAN+rVV10": -4.22, "PBEsol": -3.65}, "from_the_free_atom": {"r²SCAN": -7.89, "r²SCAN+rVV10": -8.44, "PBEsol": -8.4, "HSE06": -7.71, "DD-PBE0": -7.73}}, "references'_moments_μB": {"the_free_atom": {"r²SCAN": 3.0, "r²SCAN+rVV10": 3.0, "PBEsol": 1.0, "HSE06": 1.0, "DD-PBE0": 1.0}}, "mean_charge_levels_over_the_valence_edge_eV": {"r²SCAN": {"+3/+1": -0.08, "+1/0": 2.13}, "r²SCAN+rVV10": {"+3/+1": -0.09, "+1/0": 2.09}, "PBEsol": {"+3/+1": -0.2, "+1/0": 1.89}, "HSE06": {"+3/+1": 0.46, "+1/0": 2.88}, "DD-PBE0": {"+3/+1": 0.75, "+1/0": 3.16}}, "methods_agree_on": {"the_stablest_charge": true, "the_sign_from_its_crystal": true, "the_sign_from_the_free_atom": true}, "by_charge": {"0": {"mean_from_its_crystal_eV": {"r²SCAN": -3.41, "r²SCAN+rVV10": -3.7, "PBEsol": -3.11}, "mean_from_the_free_atom_eV": {"r²SCAN": -7.34, "r²SCAN+rVV10": -7.92, "PBEsol": -7.85, "HSE06": -6.78, "DD-PBE0": -6.82}, "r²SCAN_lowest_sites": {"cell 1": {"film's_bonds_changed": {"broken": {"Si–N": 6, "Si–C": 2, "N–H": 2}, "made": {"Si–N": 5, "Si–Si": 1, "Si–C": 1, "N–H": 2}}, "neighbours_Å": "N 2.35, N 2.61, N 2.66, H 2.81, N 2.86", "cell's_moment_μB": 1.0, "guest's_Hirshfeld_moment_μB": 0.33}, "cell 2": {"from_its_crystal_eV": -2.72, "film's_bonds_changed": {"broken": {"Si–N": 2, "Si–C": 2, "N–H": 1}, "made": {"Si–H": 2, "Si–N": 1}}, "neighbours_Å": "H 2.29, H 2.29, H 2.33, N 2.38, H 2.56, C 2.71, C 2.83, N 2.88, H 2.93", "guest's_Bader_charge_e": 1.83, "cell's_moment_μB": 1.0, "guest's_Hirshfeld_moment_μB": 0.22, "highest_filled_level": {"over_the_film's_valence_edge_eV": 1.76, "share_on_the_guest": 0.14}}}}, "+1": {"mean_from_its_crystal_eV": {"r²SCAN": -3.96, "r²SCAN+rVV10": -4.22, "PBEsol": -3.65}, "mean_from_the_free_atom_eV": {"r²SCAN": -7.89, "r²SCAN+rVV10": -8.44, "PBEsol": -8.4, "HSE06": -7.71, "DD-PBE0": -7.73}, "r²SCAN_lowest_sites": {"cell 1": {"charge_correction_in_that_eV": 0.38, "film's_bonds_changed": {"broken": {"Si–N": 6, "Si–C": 2, "N–H": 2}, "made": {"Si–N": 5, "Si–Si": 1, "Si–C": 1, "N–H": 2}}, "neighbours_Å": "N 2.28, N 2.52, N 2.62, N 2.74, H 2.87", "cell's_moment_μB": 0, "lowest_empty_level": {"over_the_film's_valence_edge_eV": 2.23, "share_on_the_guest": 0.49}}, "cell 2": {"from_its_crystal_eV": -3.12, "charge_correction_in_that_eV": 0.41, "film's_bonds_changed": {"broken": {"Si–N": 2, "Si–C": 1, "C–H": 1}, "made": {"Si–H": 1, "Si–C": 1}}, "neighbours_Å": "N 2.39, H 2.44, N 2.51, N 2.57, N 2.63, H 2.63", "guest's_Bader_charge_e": 2.07, "cell's_moment_μB": 0, "lowest_empty_level": {"over_the_film's_valence_edge_eV": 2.27, "share_on_the_guest": 0.69}, "atoms_within_3.6_Å_of_the_guest_xyz": "N 0.59 -2.24 0.57; H 0.79 -0.44 2.27; N -1.33 -1.88 -1.01; N 2.18 -0.41 -1.30; N -1.90 1.80 -0.17; H 0.25 1.71 -1.98; H 2.59 0.17 -0.56; N 1.19 1.85 -1.58; H -1.83 2.08 0.82; Si 1.01 -1.98 2.15; Si -1.08 -1.32 -2.67; N -0.85 0.40 -3.05; Si -0.53 -3.22 -0.21; Si 2.17 0.77 -2.62"}}}, "+2": {"mean_from_its_crystal_eV": {"r²SCAN": -2.06, "r²SCAN+rVV10": -2.37, "PBEsol": -1.92}, "mean_from_the_free_atom_eV": {"r²SCAN": -5.99, "r²SCAN+rVV10": -6.58, "PBEsol": -6.66, "HSE06": -5.74, "DD-PBE0": -5.77}, "r²SCAN_lowest_sites": {"cell 1": {"charge_correction_in_that_eV": 1.18, "film's_bonds_changed": {"broken": {"Si–N": 6, "Si–C": 2, "N–H": 2}, "made": {"Si–N": 5, "Si–Si": 1, "Si–C": 1, "N–H": 2}}, "neighbours_Å": "N 2.34, N 2.56, N 2.59, N 2.77, H 2.79, H 2.96, H 2.98", "guest's_Bader_charge_e": 2.05, "cell's_moment_μB": 1.0, "lowest_empty_level": {"over_the_film's_valence_edge_eV": -0.66, "share_on_the_guest": 0.02}}, "cell 2": {"from_its_crystal_eV": -1.71, "charge_correction_in_that_eV": 0.9, "film's_bonds_changed": {"broken": {"Si–N": 2, "Si–C": 3, "C–H": 1}, "made": {"Si–H": 1, "Si–C": 1, "Si–N": 1}}, "neighbours_Å": "H 2.25, H 2.35, H 2.37, H 2.40, H 2.46, C 2.57, N 2.66, H 2.71, N 2.81, C 2.88", "guest's_Bader_charge_e": 1.94, "cell's_moment_μB": 1.0}}}}, "doubts": ["Some of these results are doubtful; see the notes after them."], "notes_on_the_results": {"doubts": ["At charge 0 in cell 1, the guest binds to or undoes a flaw of the cell's own (C with 5 bonds, N with 2 bonds), which may hold some of the charge, and may be rarer in a real film.", "At charge 0 in cell 1, the film ends 1.16 eV lower in r²SCAN once the guest is taken out again, and that gain isn't counted.", "At charge 0 in cell 2, the guest binds to or undoes a flaw of the cell's own (N with 4 bonds), which may hold some of the charge, and may be rarer in a real film.", "At charge +1 in cell 1, the guest binds to or undoes a flaw of the cell's own (C with 5 bonds, N with 2 bonds), which may hold some of the charge, and may be rarer in a real film.", "At charge +1 in cell 1, the film ends 1.16 eV lower in r²SCAN once the guest is taken out again, and that gain isn't counted.", "At charge +1 in cell 2, the guest binds to or undoes a flaw of the cell's own (N with 4 bonds), which may hold some of the charge, and may be rarer in a real film.", "At charge +2 in cell 1, the guest binds to or undoes a flaw of the cell's own (C with 5 bonds, N with 2 bonds), which may hold some of the charge, and may be rarer in a real film.", "At charge +2 in cell 1, the film ends 1.16 eV lower in r²SCAN once the guest is taken out again, and that gain isn't counted.", "At charge +2 in cell 2, in r²SCAN, r²SCAN+rVV10 and PBEsol, a hole lies in the film, or in a new bond between its anions.", "At charge +2 in cell 2, in HSE06 and DD-PBE0, much of the spin lies in the film, away from the guest.", "At charge +2 in cell 2, the guest binds to or undoes a flaw of the cell's own (N with 4 bonds), which may hold some of the charge, and may be rarer in a real film.", "At charge +3 in cell 1, the guest binds to or undoes a flaw of the cell's own (C with 5 bonds), which may hold some of the charge, and may be rarer in a real film.", "At charge +3 in cell 1, the film ends 0.67 eV lower in r²SCAN once the guest is taken out again, and that gain isn't counted."]}, "run_times": ["the guest's starting places, by geometry alone, 2 runs: 20 to 23 s each on 4 vCPUs (Intel Xeon).", "relaxations with a learned potential, and not DFT, 16 runs (133 atoms): 6 to 36 s each on one shared H100.", "relaxations at each charge, in r²SCAN at the searches' cutoff, in our DFT code, 2 runs (133 atoms): 1,423 to 4,873 s each on 16 vCPUs (AMD EPYC, Intel Xeon).", "relaxations at each charge, in r²SCAN at the searches' cutoff, in our DFT code, 6 runs (133 atoms): 43 to 550 s each on 4 vCPUs (AMD EPYC 9755).", "single points in r²SCAN, then r²SCAN+rVV10, then PBEsol, with the search for lower states, in our DFT code, 10 runs (132 to 133 atoms): 62 to 405 s each on 8 vCPUs (AMD EPYC, AMD EPYC 9755).", "single points in HSE06, then DD-PBE0, with the search for lower states, in our DFT code, 2 runs (132 atoms): 12 s each on one H200.", "relaxations of the film with the guest taken out, in r²SCAN at the searches' cutoff, in our DFT code, 3 runs (132 atoms): 152 to 395 s each on 4 vCPUs (AMD EPYC 9755).", "single points in r²SCAN, with the search for lower states, in our DFT code, 3 runs (132 atoms): 168 to 697 s each on 8 vCPUs (AMD EPYC 9755).", "single points in HSE06, then DD-PBE0, with the search for lower states, in our DFT code, 8 runs (133 atoms): 15 to 57 s each on one H100.", "the free atom in r²SCAN, in our DFT code (1 atoms): 119 s on 8 vCPUs (AMD EPYC).", "the free atom in r²SCAN+rVV10, in our DFT code (1 atoms): 150 s on 8 vCPUs (AMD EPYC).", "the free atom in PBEsol, in our DFT code (1 atoms): 238 s on 8 vCPUs (AMD EPYC).", "the free atom in HSE06, in our DFT code (1 atoms): 66 s on 8 vCPUs (AMD EPYC).", "the free atom in DD-PBE0, in our DFT code (1 atoms): 69 s on 8 vCPUs (AMD EPYC).", "the guest's own crystal, relaxed in r²SCAN, in our DFT code (1 atoms): 37 s on 8 vCPUs (AMD EPYC).", "the guest's own crystal, relaxed in r²SCAN+rVV10, in our DFT code (1 atoms): 22 s on 8 vCPUs (AMD EPYC).", "the guest's own crystal, relaxed in PBEsol, in our DFT code (1 atoms): 11 s on 8 vCPUs (AMD EPYC)."]}